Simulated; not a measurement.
{"formula": "RhSbS", "space_group": "P2_13", "property": "lattice thermal conductivity", "of": {"temperature_K": 600}, "method": {"name": "the phonons' Boltzmann equation with three-phonon, four-phonon and isotope scattering, and wave-like tunnelling between branches, on forces from r²SCAN", "program": "Our DFT code, phono3py 4.13 and FourPhonon 1.3, with our own scripts for the force constants", "known_error": "In our test of r²SCAN near 300 K on 44 crystals that are bonded in three dimensions, it lay typically 13% above single crystals' measured values and 50% above polycrystals', and one in ten was off by a factor of 2."}, "notes": ["The crystal is taken as perfectly ordered, and any mixing of its elements on one kind of site, as in a solid solution, would usually lower the conductivity, and greatly if their masses differ widely.", "The conductivity is a mean over directions, for the perfect lattice as it is at 0 K, whether or not that survives to this temperature.", "The force constants were fitted to the forces in 90 randomly displaced supercells, with Born charges found by perturbation theory in our DFT code with r²SCAN.", "The strongest bonds set the cubic forces' share, which says little of a loosely held atom.", "The carriers' medians are weighted by the heat that each mode carries, and that of the free path needn't be the product of the other two. These medians follow whichever modes still carry the heat, so more scattering can raise them.", "Branches are counted from the lowest at each wavevector.", "The phonons' mesh has 729 wavevectors, and a listed mode's share of the heat is that of all its equivalent wavevectors together. The modes nearest Γ also stand for the longer waves that the mesh misses, so their shares, and those of the lowest frequencies, depend on the mesh.", "Tunnelling between branches is in the conductivity, and is left out of the shares of the heat and of the medians.", "The grains' walls are taken to scatter every phonon.", "Wavevectors q are in the reciprocal axes of the conventional cell.", "The values leave out spin–orbit coupling."], "caution": "The crystal's structure or ground state is in some doubt; see the notes after the results.", "structure": {"cell": {"a": 6.07}, "sites": [["Rh", "4a", 0.261, 0.261, 0.261], ["Sb", "4a", 0.6296, 0.6296, 0.6296], ["S", "4a", 0.8674, 0.8674, 0.8674]], "relaxed_in": "r²SCAN", "starting_structure": "a calculated one from the Materials Project"}, "values": {"conductivity_W_per_m_K": 9.3, "isotopically_pure_conductivity_W_per_m_K": 9.4, "conductivity_in_100_nm_grains_W_per_m_K": 5.4, "frequency_below_which_heat_is_carried_in_100_nm_grains_cm-1": {"50%": 77, "90%": 130}, "percent_of_heat_by_the_lowest_three_branches_in_100_nm_grains": 72, "lattice_thermal_diffusivity_mm2_per_s": 4.3, "isochoric_heat_capacity_MJ_per_m3_K": 2.17, "heat_carriers": {"median_free_path_nm": 57, "median_speed_km_per_s": 2.9, "median_lifetime_ps": 18, "percent_of_heat_capacity_that_carries_half_the_heat": 1.2}, "frequency_below_which_heat_is_carried_cm-1": {"50%": 63, "90%": 122}, "percent_of_heat_by_frequency_cm-1": {"0 to 20": 4, "20 to 40": 21, "40 to 60": 22, "60 to 80": 22, "80 to 100": 12, "100 to 120": 8, "120 to 140": 7, "over 140": 3}, "percent_of_heat_by_branch": {"1": 31, "2": 27, "3": 24, "4": 4, "5": 5, "6": 2, "7 to 36": 7}, "modes_that_carry_the_most_heat": [{"branch": 3, "at": "q = (1/9, 0, 0)", "equivalent_wavevectors": 6, "frequency_cm-1": 36, "speed_km_per_s": 5.7, "lifetime_ps": 78, "percent_of_heat": 7.7}, {"branch": 3, "at": "q = (1/9, 1/9, 0)", "equivalent_wavevectors": 12, "frequency_cm-1": 47, "speed_km_per_s": 5.2, "lifetime_ps": 32, "percent_of_heat": 4.5}, {"branch": 2, "at": "q = (1/9, 1/9, 0)", "equivalent_wavevectors": 12, "frequency_cm-1": 31, "speed_km_per_s": 3.5, "lifetime_ps": 60, "percent_of_heat": 3.9}, {"branch": 1, "at": "q = (1/9, 1/9, 0)", "equivalent_wavevectors": 12, "frequency_cm-1": 26, "speed_km_per_s": 3.0, "lifetime_ps": 58, "percent_of_heat": 2.7}, {"branch": 3, "at": "q = (2/9, 1/9, 1/9)", "equivalent_wavevectors": 24, "frequency_cm-1": 78, "speed_km_per_s": 4.4, "lifetime_ps": 16, "percent_of_heat": 2.5}, {"branch": 2, "at": "q = (1/9, 0, 0)", "equivalent_wavevectors": 6, "frequency_cm-1": 18, "speed_km_per_s": 3.0, "lifetime_ps": 86, "percent_of_heat": 2.3}, {"branch": 1, "at": "q = (1/9, 0, 0)", "equivalent_wavevectors": 6, "frequency_cm-1": 18, "speed_km_per_s": 3.0, "lifetime_ps": 80, "percent_of_heat": 2.2}, {"branch": 2, "at": "q = (1/9, 1/9, 1/9)", "equivalent_wavevectors": 8, "frequency_cm-1": 36, "speed_km_per_s": 3.3, "lifetime_ps": 60, "percent_of_heat": 2.0}], "heat_capacity_weighted_anharmonic_linewidth_percent_of_frequency": 0.77, "cubic_forces_at_classical_thermal_displacements_percent_of_harmonic": 18, "four_phonon_percent_of_heat_carrying_phonons_scattering": 5, "tunnelling_percent_of_conductivity": 1}, "ground_state": {"method": "r²SCAN", "program": "our DFT code", "energy_above_hull_meV_per_atom": 0, "magnetic_order": "none"}, "notes_on_the_results": {"notes": ["The conductivity would be 6% higher without four-phonon scattering, and 1% lower in the relaxation-time approximation.", "Our own correction for the longest sound waves, which phono3py's mesh samples poorly, gives 11% of the conductivity.", "By the fitted force constants, the lowest optical mode at Γ is 111 cm⁻¹, with 75% of its kinetic energy on Sb and 18% on Rh; and the lowest mode of the waves that double the cell, at X, is 75 cm⁻¹, moving the atoms mostly across the wavevector, with 54% of its kinetic energy on Sb and 37% on Rh.", "A separate calculation of its harmonic spectrum, by frozen waves, found no imaginary mode at its own wavevectors.", "The remaining notes are on the crystal's structure and ground state.", "Only estimates put some other structures of this formula higher, so one may still be lower. They rest partly on a stored DFT result in VASP's r²SCAN+D3, shifted by a fit to the scale of our DFT code's r²SCAN, and partly on a structure that a learned potential relaxed, and DFT didn't.", "Without spin–orbit coupling, a narrow gap in r²SCAN of a compound of Sb, Te, Hg or Tl can be too wide as well as too narrow."]}, "run_times": {"this_property": ["Drawing of randomly displaced supercells: 2 s on 4 vCPUs (Intel Xeon).", "Our DFT code, r²SCAN single point, 74 runs: from 8 s (36 atoms, 12 k-points) to 43 s (60 atoms, 18 k-points) on 16 vCPUs (AMD EPYC), summing to 20 min.", "Our DFT code, r²SCAN single point, 20 runs: from 22 s (36 atoms, 9 k-points) to 33 s (48 atoms, 6 k-points) on 4 vCPUs (AMD EPYC), summing to 9.1 min.", "Our DFT code, r²SCAN DFPT permittivity and Born charges with their ground state (12 atoms, 5×5×5 k-mesh, further k-points of its own for the field's response): 14 s on 16 vCPUs (AMD EPYC).", "phono3py and FourPhonon, phonon Boltzmann transport with three-phonon scattering and randomly sampled four-phonon processes, after a fit of force constants to given forces (12 atoms, 729 three-phonon q-points): 1.7 min on 16 vCPUs (AMD EPYC).", "Together these used 6.6 vCPU-hours."]}}